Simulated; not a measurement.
{"formula": "Sr2NbO3N", "space_group": "Cmcm", "property": "elastic stiffness", "method": {"name": "r²SCAN, from the stresses under strains of about 1% with the atoms relaxed, at 0 K", "program": "dft", "known_error": "In our tests of r²SCAN on semiconductors and insulators without moments, the bulk modulus was typically 6% from the measured one (167 crystals), and the shear modulus 4%, mostly too high (57)."}, "notes": ["The constants are the independent ones, in Voigt's notation, with x along a and y in the plane of a and b.", "The first three moduli are a polycrystal's, as Hill's means of Reuss's and Voigt's bounds, and they give the sound speeds and the Debye temperature. The hydrostatic bulk modulus is a single crystal's, in the limit of zero pressure. The minimum conductivity is Cahill's estimate of what vibrations alone would carry in the same solid fully disordered, at high temperature, and isn't the crystal's.", "An elastically stable crystal can still have unstable vibrations."], "structure": {"cell": {"a": 12.493, "b": 5.794, "c": 5.724}, "sites": [["Sr", "8g", 0.144, 0.2265, 0.25], ["Nb", "4c", 0, 0.7305, 0.25], ["O", "4a", 0, 0, 0], ["O", "8g", 0.1609, 0.7747, 0.25], ["N", "4b", 0, 0.5, 0]], "relaxed_in": "r²SCAN", "starting_structure": "a calculated one from the Open Quantum Materials Database"}, "values": {"bulk_modulus_GPa": 133, "shear_modulus_GPa": 72.4, "young_modulus_GPa": 184, "poisson_ratio": 0.27, "elastically_stable": true, "elastic_constants_GPa": {"C11": 238, "C12": 96.8, "C13": 84.9, "C22": 213, "C23": 71.8, "C33": 239, "C44": 92.7, "C55": 63.9, "C66": 64.4}, "density_g_per_cm3": 5.29, "hydrostatic_bulk_modulus_GPa": 132, "bulk_modulus_bounds_GPa": [132, 133], "shear_modulus_bounds_GPa": [71.5, 73.3], "universal_anisotropy_index": 0.13, "bulk_over_shear_modulus": 1.83, "young_moduli_along_x_y_z_GPa": [181, 167, 201], "linear_compressibilities_along_x_y_z_per_TPa": [2.12, 2.87, 2.57], "longitudinal_sound_speed_km_per_s": 6.58, "transverse_sound_speed_km_per_s": 3.7, "mean_sound_speed_km_per_s": 4.12, "debye_temperature_K": 499, "minimum_lattice_thermal_conductivity_W_per_m_K": 1.3}, "ground_state": {"method": "r²SCAN", "program": "dft", "energy_above_hull_meV_per_atom": 0, "magnetic_order": "none"}, "notes_on_the_results": {"notes": ["The remaining notes are on the crystal's structure and ground state.", "At its size, the gap in r²SCAN is typically 20 to 40% too narrow, by our tests, and can be under half the real one."]}, "run_times": {"this_property": ["r²SCAN relaxation in a fixed cell for the elastic constants, 7 runs (14 atoms, 256 k-points): from 14 s (3 steps) to 25 s (5 steps) on 16 vCPUs (AMD EPYC), summing to 2.4 min."]}}